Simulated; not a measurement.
{"formula": "Sr3GdRhO6", "space_group": "R-3c", "property": "Bader charges", "method": {"name": "r²SCAN, with Bader's analysis of the density", "program": "our DFT code", "known_error": "In our tests on over 100 crystals, our DFT code's and VASP's mean charges of an element differed by 0.01 e in the median, and by about 0.3 e at most, in perchlorates, where our DFT code's match a calculation with all the electrons."}, "notes": ["A Bader charge is not an oxidation state: in a salt it's usually smaller, and in an alloy it also counts how the atoms share the space.", "Our own script averages the atoms' charges, and gives any maximum of the density on a bond between two like atoms of a non-metal or metalloid to those atoms.", "The remaining notes are on the crystal's structure and ground state.", "The gap in r²SCAN is typically 20 to 30% too narrow, by our tests.", "r²SCAN can choose the wrong magnetic order, or give one to a crystal that really has none."], "caution": "The crystal's structure or ground state is in some doubt; see the notes after the results.", "structure": {"cell": {"a": 9.793, "c": 11.413}, "sites": [["Sr", "18e", 0.3697, 0, 0.25], ["Gd", "6a", 0, 0, 0.25], ["Rh", "6b", 0, 0, 0], ["O", "36f", 0.0231, 0.1805, 0.3896]], "relaxed_in": "r²SCAN", "starting_structure": "a calculated one from the Materials Project"}, "values": {"mean_charges_e": {"Sr": 1.58, "Gd": 1.99, "Rh": 1.18, "O": -1.32}, "mean_basin_volumes_Å3": {"Sr": 16.2, "Gd": 15.1, "Rh": 11.5, "O": 13.8}}, "ground_state": {"method": "r²SCAN", "program": "our DFT code", "energy_above_hull_meV_per_atom": 0, "magnetic_order": "ferromagnetic", "kind_of_order_is_decided_in_this_method": false}, "notes_on_the_results": {"notes": ["The remaining notes are on the crystal's structure and ground state.", "The magnetic order is undecided, since the lowest states are too close to rank with confidence.", "The gap depends on the order: in r²SCAN and on the same k-points, another state, with opposed spins and no net moment, has a gap that is 0.05 eV wider."]}, "run_times": {"this_property": ["Our DFT code, r²SCAN single point with Bader charges (22 atoms, 128 k-points, spin-polarised): 49 s on 16 vCPUs (AMD EPYC)."]}}